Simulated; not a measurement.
{"compound": "Ti2(C6H15NSi)2(NMe2)4", "formula": "C20H54N6Si2Ti2", "g_per_mol": 530.6, "ligands_with_charges_guessed_from_their_bond_lengths": {"C6H15NSi": "CC(C)(C)[Si](C)(C)[N-2], bound by 1 N to 2 metal atoms", "NMe2": "C[N-]C, bound by 1 N"}, "crystal": "The start is a measured structure (at 150 K, Samuel D. Cosham et al., 2011, doi:10.1021/ic2015644; COD 4327003). As it's used here, it's in P2_1/c and is made of molecules, with 2 C20H54N6Si2Ti2 in a primitive cell.", "method": "Plane-wave PAW DFT in VASP 6.6.1, at 520 eV, without spin–orbit coupling. rev-vdW-DF2 relaxed the crystal, with its cell and in its starting symmetry unless a mode at Γ proved clearly unstable, and the free molecule. r²SCAN-D4, r²SCAN+rVV10 and, in all but the dearest crystals, PBE0-D4 are single points on those structures. The compound is taken to stay this crystal and to evaporate whole: melting, other crystal forms, the loss of a ligand and decomposition weren't calculated, so a value doesn't show that it can be sublimed. Each molecule is in a cube that keeps it over 9 Å from its images, with a dipole correction. The crystal's k-mesh is 2×2×2 for its energies, in a primitive cell of 9.8×11.6×13.3 Å, and repeats over at least 10.5 Å for its relaxation. PBE0's exact exchange is cut off at 7 Å in both phases. No other size of molecule was tried in the vapour. Every method shares rev-vdW-DF2's harmonic vibrations. The crystal has no thermal expansion or disorder, which overstates the entropy of sublimation and the pressure. The gas is ideal, with one conformer and any mirror image. Above its melting point the real pressure is the liquid's, which is lower. The vibrations come from finite differences, of 0.015 Å in the gas and 0.015 Å in the crystal, in a cell of 336 atoms at one k-point, with Phonopy and no dipole–dipole correction. Imaginary modes count as real, and none as under 8 cm⁻¹. By our own approximation, each group that can turn has a weak further spring, so that its entropy tends to a free rotor's and doesn't grow without limit.", "known_errors": ["In a check against measurements, rev-vdW-DF2 met our marks for enthalpies and temperatures, but missed our mark for changes between like compounds. They're mostly halides, carbonyls, cyclopentadienyls and β-diketonates, with no amide or alkoxide. Some vibrations, single points and gases' shapes were redone after its first scores.", "On 69 measured crystals the enthalpy's mean error was 13% in rev-vdW-DF2, 13% in r²SCAN-D4, 19% in r²SCAN+rVV10 and 11% in PBE0-D4, with biases of +8%, +3%, +17% and +3%. Part of that is the measurements', as two of one compound differ by 13% on average, in the 39 that have several. In rev-vdW-DF2 the change between 92 like pairs was off by 14 kJ/mol (81% of its mean size), with the right sign in 40 of the 53 changes of 10 kJ/mol or more.", "On 29, the kelvins at which a measured pressure is reached were off by 8%, 12%, 8% and 12%, in that order of methods, and the pressures by a mean 1.0, 1.6, 1.0 and 1.7 powers of ten. For the 16 metal-organics, hypothetical packings included, log10 of the calculated pressure over the measured one averaged +1.2, +1.9, +0.1 and +2.4, and 9 M(acac)3's entropies of sublimation were 12 to 20% too high, which r²SCAN+rVV10's high enthalpies offset.", "Hypothetical packings were off by 24% in 25 enthalpies and 15% in 6 temperatures, in rev-vdW-DF2. The worst temperature, ZrBr4's, was off by -44%.", "A second DFT program, our DFT code, repeated 44 early crystals' static energies on the same structures. It differed by a mean 1.5% in r²SCAN+rVV10, but was always lower in rev-vdW-DF2: by 4 to 7% for compounds with carbon, and by up to 18% for halides.", "In small crystals, 680 eV (six tested) or finer grids (five) moved the static energies by 0.6% at most. Another 3 Å on the least vacuum and the mesh's least repeat (eleven) moved them by up to 0.3%, or 2% in SbI3. A larger cell for the vibrations moved six crystals' entropies by up to 1.6%, and their lowest optical modes by up to 7%, but in 39 whose first cell had forces of over 0.04 eV/Å it moved the entropy by up to 6%, and in 17 of those a low mode by 10 to 58%. ", "For a random 30 early molecules of over 35 atoms, a longer search of the gas's shapes, from another seed, gained at most 0.6 kJ/mol (0.3% of the static energy). "], "spin": {"net_unpaired_electrons": "0", "about": "No other spin of the crystal's own molecule was calculated. The monomer's spin was chosen separately."}, "sublimation": [{"change": "Ti2(C6H15NSi)2(NMe2)4, crystal → Ti2(C6H15NSi)2(NMe2)4, gas", "static_energy_kJ_per_mol": {"rev-vdW-DF2": 149.7, "r²SCAN-D4": 132.9, "r²SCAN+rVV10": 156.4, "PBE0-D4": 120.8, "range": "35.6 kJ/mol, 25% of their mean size"}, "enthalpy_at_298_K_kJ_per_mol": {"rev-vdW-DF2": 146.6, "r²SCAN-D4": 129.9, "r²SCAN+rVV10": 153.4, "PBE0-D4": 117.7, "range": "35.7 kJ/mol, 26% of their mean size"}, "entropy_at_298_K_and_1_bar_J_per_mol_K": 272, "zero_point_change_kJ_per_mol": -2.9}, {"change": "1/2 Ti2(C6H15NSi)2(NMe2)4, crystal → TiC10H27N3Si (the monomer), gas", "static_energy_kJ_per_mol": {"rev-vdW-DF2": 289.9, "r²SCAN-D4": 291.1, "r²SCAN+rVV10": 308.4, "PBE0-D4": 283.3, "range": "25.1 kJ/mol, 9% of their mean size"}, "enthalpy_at_298_K_kJ_per_mol": {"rev-vdW-DF2": 285.9, "r²SCAN-D4": 287.1, "r²SCAN+rVV10": 304.4, "PBE0-D4": 279.3, "range": "25.1 kJ/mol, 9% of their mean size"}, "entropy_at_298_K_and_1_bar_J_per_mol_K": 265, "zero_point_change_kJ_per_mol": -4.2}], "vapour_pressure_over_the_crystal": {"°C": [25, 125, 175, 225], "log10_Pa": {"r²SCAN-D4": [-3.5, 4.0, 5.5], "r²SCAN+rVV10": [-7.7, -0.9, 1.3, 3.0], "PBE0-D4": [-1.4, 5.4, 6.8]}, "K_at_which_it_is_133_Pa_(1_Torr)": {"rev-vdW-DF2": 450, "r²SCAN-D4": 398, "r²SCAN+rVV10": 471, "PBE0-D4": 360, "range": "111 K, 26% of their mean size"}, "share_of_the_molecules_there": {"Ti2(C6H15NSi)2(NMe2)4": {"rev-vdW-DF2": 1.0, "r²SCAN-D4": 1.0, "r²SCAN+rVV10": 1.0, "PBE0-D4": 1.0}, "TiC10H27N3Si (the monomer)": {"rev-vdW-DF2": 2.8e-17, "r²SCAN-D4": 9.3e-22, "r²SCAN+rVV10": 7.4e-18, "PBE0-D4": 1.6e-24}}}, "parts_of_the_first_static_energy_kJ_per_mol": {"parting_the_rigid_molecules_in_rev-vdW-DF2": 152.8, "their_relaxing_in_the_gas_in_rev-vdW-DF2": -3.2, "the_D4_term_of_r²SCAN-D4": 95.9, "the_D4_term_of_PBE0-D4": 146.8}, "in_rev-vdW-DF2": {"mean_bonds_Å": {"measured": {"Ti–N": 1.913, "Ti to Ti (bridged, and perhaps no bond)": 2.802}, "relaxed_crystal": {"Ti–N": 1.926, "Ti to Ti (bridged, and perhaps no bond)": 2.809}, "gas": {"Ti–N": 1.924, "Ti to Ti (bridged, and perhaps no bond)": 2.804}}, "crystal": {"density_g_per_cm3": 1.173, "short_contacts_between_molecules_Å": {"H···H": 2.21, "C···H": 2.82, "C···C": 3.58}, "lowest_optical_modes_at_Γ_cm-1": "28 29 31 36 37 39 40 41 41 48 51 58", "space_group": "P2_1/c", "hall_symbol": "-P 2ybc", "cell_Å_and_degrees": [9.76, 13.272, 15.058, 90.0, 129.637, 90.0], "fractional_sites": "Ti 0.9901 0.0086 0.0888; Si 0.2369 0.1839 0.0782; N 0.7929 0.0732 0.0662; N 0.1588 0.9602 0.2443; N 0.0798 0.0884 0.0277; C 0.7562 0.0751 0.1456; C 0.6591 0.1272 0.9601; C 0.2368 0.8610 0.2864; C 0.2316 0.0321 0.3373; C 0.2829 0.3920 0.1320; C 0.1255 0.2928 0.1840; C 0.9691 0.3349 0.9779; C 0.4551 0.1476 0.2214; C 0.2749 0.2051 0.9715; C 0.1492 0.3064 0.0934; H 0.7516 0.1532 0.1699; H 0.8583 0.0331 0.2250; H 0.6252 0.0405 0.1068; H 0.5245 0.0947 0.9142; H 0.6900 0.1243 0.9014; H 0.6514 0.2079 0.9768; H 0.1778 0.8078 0.2143; H 0.2148 0.8310 0.3453; H 0.3827 0.8627 0.3355; H 0.2057 0.0080 0.3962; H 0.1714 0.1073 0.3038; H 0.3780 0.0406 0.3904; H 0.2374 0.4619 0.1462; H 0.4160 0.3744 0.2136; H 0.2974 0.4091 0.0666; H 0.0280 0.2328 0.1590; H 0.2520 0.2742 0.2696; H 0.0756 0.3633 0.1940; H 0.9167 0.4042 0.9880; H 0.8695 0.2750 0.9466; H 0.9795 0.3501 0.9103; H 0.4997 0.0743 0.2135; H 0.5605 0.2032 0.2508; H 0.4442 0.1400 0.2895; H 0.1516 0.2289 0.8868; H 0.3204 0.1351 0.9582; H 0.3769 0.2634 0.0016"}, "gas": {"Ti2(C6H15NSi)2(NMe2)4": {"search": "The learned potential OrbMol-v2 relaxed 40 shaken starts, with any groups turned, and no other isomer tried. DFT relaxed the shape that it has in the crystal's start, and the potential's lowest. They ended within 0.3 kJ/mol.", "ligand_atoms_at_bonding_distance": "Ti has 4 N (×2)", "dipole_D": 0.0, "symmetry_within_0.3_Å": {"symmetry_number": 1}, "lowest_modes_cm-1": "13 35 37 40 41 48 51 53 54 58 66 71", "structure_Å": "Ti 0.719 -0.557 -1.067; Ti -0.719 0.557 1.067; Si 2.061 -0.758 2.087; Si -2.061 0.758 -2.087; N 0.302 -2.304 -1.769; N 2.159 0.292 -2.007; N -0.302 2.304 1.769; N -2.159 -0.292 2.007; N 0.829 -0.544 0.872; N -0.829 0.544 -0.872; C 0.901 -2.951 -2.920; C -0.708 -3.133 -1.135; C 2.239 1.633 -2.551; C 3.412 -0.433 -2.126; C -0.901 2.951 2.920; C 0.708 3.133 1.135; C -2.239 -1.633 2.551; C -3.412 0.433 2.126; C 3.679 -2.804 3.196; C 3.123 -3.039 0.765; C 1.371 -3.482 2.488; C -3.679 2.804 -3.196; C -1.371 3.482 -2.488; C -3.123 3.039 -0.765; C 3.559 0.324 1.708; C 1.393 -0.253 3.780; C -3.559 -0.324 -1.708; C -1.393 0.253 -3.780; C 2.583 -2.605 2.136; C -2.583 2.605 -2.136; H 1.410 -3.897 -2.638; H 1.640 -2.292 -3.400; H 0.136 -3.209 -3.682; H -1.526 -3.387 -1.842; H -1.154 -2.615 -0.272; H -0.279 -4.092 -0.774; H 1.275 2.150 -2.444; H 2.504 1.616 -3.629; H 3.015 2.236 -2.034; H 3.702 -0.567 -3.189; H 3.333 -1.437 -1.676; H 4.245 0.098 -1.619; H -1.410 3.897 2.638; H -1.640 2.292 3.400; H -0.136 3.209 3.682; H 1.526 3.387 1.842; H 1.154 2.615 0.272; H 0.279 4.092 0.774; H -1.275 -2.150 2.444; H -2.504 -1.616 3.629; H -3.015 -2.236 2.034; H -3.702 0.567 3.189; H -3.333 1.437 1.676; H -4.245 -0.098 1.619; H 3.985 -3.867 3.230; H 4.580 -2.210 2.974; H 3.331 -2.532 4.206; H 2.357 -2.928 -0.023; H 4.014 -2.461 0.471; H 3.417 -4.106 0.790; H 1.667 -4.548 2.518; H 0.572 -3.380 1.736; H 0.951 -3.229 3.475; H -3.985 3.867 -3.230; H -4.580 2.210 -2.974; H -3.331 2.532 -4.206; H -1.667 4.548 -2.518; H -0.572 3.380 -1.736; H -0.951 3.229 -3.475; H -2.357 2.928 0.023; H -4.014 2.461 -0.471; H -3.417 4.106 -0.790; H 3.245 1.378 1.630; H 4.320 0.258 2.502; H 4.036 0.049 0.754; H 0.479 -0.806 4.051; H 1.145 0.821 3.781; H 2.140 -0.425 4.572; H -3.245 -1.378 -1.630; H -4.320 -0.258 -2.502; H -4.036 -0.049 -0.754; H -0.479 0.806 -4.051; H -1.145 -0.821 -3.781; H -2.140 0.425 -4.572"}, "TiC10H27N3Si (the monomer)": {"search": "The learned potential OrbMol-v2 relaxed 40 shaken starts, with its groups turned and its ligands swung about the metal. DFT relaxed the shape that it has in the crystal's start, and the potential's lowest. The second ended lower, by 2.1 kJ/mol.", "net_unpaired_electrons": 0, "ligand_atoms_at_bonding_distance": "Ti has 3 N", "dipole_D": 3.56, "symmetry_within_0.3_Å": {"symmetry_number": 1}, "lowest_modes_cm-1": "13 19 28 35 54 54 93 112 119 136 146 152", "structure_Å": "Ti -0.708 -1.315 -0.687; Si 1.889 0.716 0.264; N 0.674 -0.387 -0.266; N -1.711 -0.470 -2.110; N -1.493 -2.146 0.875; C -3.039 -0.908 -2.511; C -1.310 0.714 -2.858; C -0.939 -2.138 2.222; C -2.793 -2.799 0.855; C 2.096 3.194 1.641; C 0.235 1.674 2.359; C 0.077 2.895 0.185; C 2.888 1.349 -1.208; C 3.082 -0.143 1.449; C 1.038 2.190 1.154; H -3.803 -0.129 -2.314; H -3.346 -1.818 -1.970; H -3.077 -1.138 -3.595; H -1.301 0.512 -3.948; H -0.308 1.037 -2.552; H -2.017 1.553 -2.689; H 0.041 -1.648 2.228; H -0.822 -3.171 2.609; H -1.607 -1.601 2.927; H -2.725 -3.843 1.222; H -3.214 -2.833 -0.162; H -3.525 -2.272 1.501; H 1.608 4.044 2.154; H 2.685 3.609 0.807; H 2.798 2.738 2.358; H -0.271 2.515 2.869; H -0.539 0.956 2.046; H 0.880 1.178 3.103; H -0.702 2.205 -0.180; H 0.603 3.308 -0.692; H -0.430 3.738 0.693; H 3.360 0.502 -1.731; H 3.690 2.038 -0.895; H 2.252 1.876 -1.936; H 2.564 -0.527 2.342; H 3.555 -1.001 0.946; H 3.886 0.532 1.785"}}}, "doubts": ["Some of these results are doubtful; see the notes after them."], "notes_on_the_results": {"doubts": ["Free Ti2(C6H15NSi)2(NMe2)4 has 1 mode under 15 cm⁻¹ in size. Unless it's only a group's turning, such a mode swings too far in the harmonic model, and each may overstate the pressure two to four times."]}, "run_times": ["r²SCAN single point on a molecule, to choose its spin, in VASP (84 atoms): 53 s on 32 vCPUs (AMD EPYC).", "rev-vdW-DF2 relaxation of a crystal and its cell in VASP (168 atoms): 898 s on 16 vCPUs (AMD EPYC).", "rev-vdW-DF2 force constants of a crystal by finite differences in VASP, 18 runs (336 atoms): 2,053 to 4,894 s each on 32 vCPUs (AMD EPYC, Intel Xeon).", "phonons and free energies from the force constants, in Phonopy (168 atoms): 10 s on 4 vCPUs (AMD EPYC).", "single points on a crystal, up to r²SCAN+rVV10, in VASP (168 atoms): 812 s on 16 vCPUs (Intel Xeon).", "single points on a crystal, up to PBE0, in VASP (168 atoms): 5,310 s on 32 vCPUs (Intel Xeon).", "rev-vdW-DF2 single point on a molecule in its crystal's shape, in VASP (84 atoms): 180 s on 32 vCPUs (Intel Xeon).", "a search of a molecule's shapes, with the learned potential OrbMol-v2, 3 runs (42 to 84 atoms): 143 to 339 s each on 8 vCPUs (AMD EPYC, Intel Xeon).", "rev-vdW-DF2 relaxation of a molecule in VASP, 2 runs (84 atoms): 507 to 544 s each on 32 vCPUs (AMD EPYC).", "rev-vdW-DF2 force constants of a molecule by finite differences in VASP, 12 runs (84 atoms): 1,127 to 1,416 s each on 32 vCPUs (AMD EPYC, Intel Xeon).", "single points on a molecule, up to r²SCAN+rVV10, in VASP (84 atoms): 624 s on 32 vCPUs (Intel Xeon).", "single points on a molecule, up to PBE0, in VASP (84 atoms): 1,240 s on 32 vCPUs (AMD EPYC).", "r²SCAN single point on a molecule, to choose its spin, in VASP, 2 runs (42 atoms): 80 to 128 s each on 16 vCPUs (AMD EPYC).", "rev-vdW-DF2 relaxation of a molecule in VASP, 2 runs (42 atoms): 537 to 1,309 s each on 16 vCPUs (AMD EPYC, Intel Xeon).", "rev-vdW-DF2 force constants of a molecule by finite differences in VASP, 4 runs (42 atoms): 1,847 to 2,556 s each on 16 vCPUs (AMD EPYC).", "single points on a molecule, up to r²SCAN+rVV10, in VASP (42 atoms): 537 s on 16 vCPUs (AMD EPYC).", "single points on a molecule, up to PBE0, in VASP (42 atoms): 302 s on 16 vCPUs (AMD EPYC)."]}